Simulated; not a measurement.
{"formula": "Fe2B2O5", "space_group": "P-1", "property": "magnetic ground state among collinear orders", "method": {"name": "r²SCAN+U (U = 2.5 eV on Fe)", "program": "dft", "known_error": "On oxides and halides with a U in our tests, it told rightly whether a magnet has a net moment or is an antiferromagnet in 158 of 184, missed measured ordered moments by 0.3 μB on average, and gave an order to 10 of 11 that really have none. Its competing phases and elements may have used one too. Put on one zero, their energies agreed within 0.13 meV per atom in nine of ten, but about one magnetic run in fifty ended in another state."}, "notes": ["The moments are spins alone, and a site's is that within a sphere whose radius is about 0.4 of its atom's shortest bond.", "A label such as Fe1 counts that element's sites, in the structure's order.", "In our tests on oxides, the gap in r²SCAN with a U missed measured ones by 0.5 eV on average, and was about as often too wide as too narrow."], "caution": "Some of these results are doubtful; see the notes after them.", "values": {"magnetic_order": "antiferromagnetic", "kind_of_order_is_decided_in_this_method": true, "net_moment_μB_per_formula_unit": 0.0, "site_moments_μB": {"Fe1": [3.43, -3.43], "Fe2": [3.43, -3.43], "O1": [0.06, -0.06], "O2": [0.04, -0.04], "O3": [0.06, -0.06], "O4": [0.06, -0.06]}, "list_of_orders": [{"order": "the ground state's order (spins opposed in none of the Fe1–Fe1 pairs at 3.23 Å, all of the Fe2–Fe2 pairs at 4.17 Å and none at 4.32 Å)", "energy_meV_per_magnetic_atom": -4.0}, {"order": "spins opposed in none of the Fe1–Fe1 pairs at 3.23 Å, none of the Fe2–Fe2 pairs at 4.17 Å and all at 4.32 Å", "energy_meV_per_magnetic_atom": -2.4}, {"order": "spins opposed in all of the Fe1–Fe1 pairs at 3.23 Å, all of the Fe2–Fe2 pairs at 4.17 Å and none at 4.32 Å", "energy_meV_per_magnetic_atom": -2.2}, {"order": "parallel spins", "energy_meV_per_magnetic_atom": 0}]}, "structure": {"cell": {"a": 3.265, "b": 6.134, "c": 9.395, "alpha": 104.11, "beta": 90.67, "gamma": 91.83}, "sites": [["Fe", "2i", 0.2373, 0.3636, 0.101], ["Fe", "2i", 0.2652, 0.7908, 0.6373], ["B", "2i", 0.3038, 0.3204, 0.6454], ["B", "2i", 0.3349, 0.8748, 0.1692], ["O", "2i", 0.2139, 0.0866, 0.1792], ["O", "2i", 0.2355, 0.2728, 0.4994], ["O", "2i", 0.2556, 0.5255, 0.7387], ["O", "2i", 0.262, 0.6904, 0.0571], ["O", "2i", 0.4408, 0.1419, 0.7032]], "relaxed_in": "r²SCAN+U (U = 2.5 eV on Fe)", "starting_structure": "a calculated one from the Materials Project"}, "ground_state": {"method": "r²SCAN+U", "program": "dft", "energy_above_hull_meV_per_atom": 8}, "notes_on_the_results": {"notes": ["By their coarse meshes of k-points, the list's energies can be several meV off.", "The lowest calculated mixture of competing phases rests on the fitted energy of Fe, with which that metal's compounds are usually off by 0.1 eV for each of its atoms, and seldom by over 0.3. Alloys and other metal-rich compounds of Fe are left out in r²SCAN+U, and one of them might lower the mixture.", "Spins are parallel out to 3.28 Å, and opposed in all of the Fe2–Fe2 pairs at 4.17 Å and in all at 4.21 Å. The spins form alternating (011) layers, 4.5 Å apart.", "This is the lowest state found from 35 collinear starts. The list's distances and energies, per Fe, are from rougher runs with fewer k-points, on the structure relaxed from parallel spins. With the full k-points, and relaxed only where that promised a gain, this state lies 4.0 meV per Fe below parallel spins. Relaxing this order promised next to no gain, so its structure is the one to which the parallel start relaxed. The list leaves out further states, from −1.9 up.", "The electrons with a U may settle in several states, and this is the lowest that a search found in this cell."]}}